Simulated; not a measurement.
{"formula": "HgCl", "space_group": "I4/mmm", "property": "the optical frequencies, with the atoms that move in each", "method": {"name": "lattice dynamics at Γ, starting from the crystal as relaxed in optB88-vdW", "program": "VASP 6.6.1", "run_in": "optB88-vdW", "as_run": ["VASP calculated the vibrations at Γ from displacements in optB88-vdW, for the relaxed crystal."], "in_general": "The harmonic frequencies at the zone centre of the primitive cell are calculated in the ground state's own method and magnetic order, for a metal or an insulator. They leave out the longitudinal shift, anharmonicity and the rest of the zone, so they can't show that a crystal is stable. Against 15 or more crystals' measurements, r²SCAN's and HSE06's highest frequency was typically 2 or 3% off, more if soft. Our DFT code gives the force constants, or VASP the forces on displaced atoms, from which our own scripts take them. The scripts impose the crystal's symmetry and the acoustic sum rule, and find the modes."}, "notes": ["VASP calculated the vibrations at Γ from displacements in optB88-vdW, for the relaxed crystal."], "structure": {"cell": {"a": 4.501, "c": 11.071}, "sites": [["Hg", "4e", 0, 0, 0.1171], ["Cl", "4e", 0, 0, 0.3408]], "relaxed_in": "optB88-vdW", "starting_structure": "a measured one from the Crystallography Open Database"}, "values": {"lowest_optical_vibration_at_Γ_in_cm⁻¹": 40, "highest_vibration_at_Γ_without_the_longitudinal_shift_in_cm⁻¹": 254}, "notes_on_the_results": {"notes": ["Optical vibrations at Γ in cm⁻¹, each with the element that has the largest share of its kinetic energy: 40 (×2, 99% Hg), 73 (×2, 85% Cl), 131 (×2, 99% Cl), 150 (70% Hg), 212 (85% Cl), 254 (70% Cl). In a polar crystal these are the transverse frequencies.", "Each element's frequency in cm⁻¹, if one of its atoms moved in every primitive cell, all in step, with the other atoms held, as a root mean square over sites and directions: Hg 89 and Cl 149. The root mean square of all the frequencies at Γ, with the three acoustic ones as zero, is 123 cm⁻¹."]}, "run_times": {"this_calculation": ["VASP, optB88-vdW forces in one displaced cell for Γ phonons, 6 runs (4 atoms, 147 k-points): 30 to 54 s each on 16 vCPUs, summing to 4.2 min."]}}